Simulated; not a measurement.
{"formula": "Cs3Rb2H5", "space_group": "C2/m", "property": "relaxed structure and formation energy", "method": {"name": "r²SCAN+rVV10", "program": "dft"}, "notes": ["A learned potential took the relaxation's first steps, and DFT finished it. No distortion of lower symmetry was looked for, except any that an order of spins or orbitals brings, so the crystal may be unstable against one.", "The hull is built from a list of measured and predicted phases of these elements, in the same method. Most of those were relaxed by a learned potential and then loosely by DFT, which in a few left the potential's cell as it was.", "The formation energy leaves out zero-point energy, which matters with so much hydrogen.", "A label such as Cs1 counts that element's sites, in the structure's order.", "The formation energy is relative to bcc Cs, bcc Rb and H₂ molecules.", "Our list of phases has no other structure of this formula, so none was compared.", "The gap in r²SCAN+rVV10 is typically 20 to 30% too narrow, by our tests."], "values": {"formation_energy_eV_per_atom": -0.226, "energy_above_hull_meV_per_atom": 66, "cohesive_energy_eV_per_atom": 1.79, "band_gap_eV": 2.62, "gap_is_direct": false, "least_direct_gap_eV": 2.69, "density_g_per_cm3": 3.26, "volume_Å3_per_atom": 29.27, "magnetic_order": "none", "dimensions_of_bonding": 3, "is_polar": false, "nearest_neighbours_Å": {"Cs–H": 2.81, "Rb–H": 3.08}, "neighbours": {"Cs1": "6 H (2 at 3.04 and 4 at 3.16 Å) [CsH₆ octahedron, angles 82 to 98°]", "Cs2": "5 H at 2.81 to 3.04 Å", "Rb": "7 H (1 at 3.08, 4 at 3.09 and 2 at 3.44 Å)", "H1": "2 Cs at 2.81 Å (180° apart) and 4 Rb at 3.44 Å", "H2": "4 Cs (2 at 3.00, 1 at 3.02 and 1 at 3.04 Å) and 2 Rb at 3.09 Å", "H3": "3 Cs (1 at 3.04 and 2 at 3.16 Å) and 3 Rb (1 at 3.08 and 2 at 3.09 Å)"}, "lowest_mixture_of_other_formulas": [{"formula": "CsH", "space_group": "Pm-3m", "share_of_atoms": 0.6, "formation_energy_eV_per_atom": -0.3, "structure_is_from": "the Materials Project"}, {"formula": "RbH", "space_group": "Fm-3m", "share_of_atoms": 0.4, "formation_energy_eV_per_atom": -0.279, "structure_is_from": "the Materials Project"}], "energy_above_that_mixture_meV_per_atom": 66}, "structure": {"cell": {"a": 15.549, "b": 4.145, "c": 11.155, "beta": 125.51}, "sites": [["Cs", "2a", 0, 0, 0], ["Cs", "4i", 0.3868, 0, 0.6247], ["Rb", "4i", 0.1803, 0, 0.7818], ["H", "2d", 0, 0.5, 0.5], ["H", "4i", 0.2132, 0, 0.2978], ["H", "4i", 0.3927, 0, 0.0891]], "relaxed_in": "r²SCAN+rVV10", "before_relaxation": {"source": "a calculated one from the Alexandria database", "space_group": "C2/m", "cell": {"a": 15.55, "b": 4.27, "c": 11.246, "beta": 124.69}, "sites": [["Cs", "2a", 0, 0, 0], ["Cs", "4i", 0.3872, 0, 0.6229], ["Rb", "4i", 0.1844, 0, 0.7869], ["H", "2d", 0, 0.5, 0.5], ["H", "4i", 0.2102, 0, 0.2978], ["H", "4i", 0.393, 0, 0.0893]]}}, "notes_on_the_results": {"notes": ["The CsH in the mixture lies 7 meV per atom below a measured form, which is in space group Fm-3m (COD 9008622).", "No moments survive from a start with parallel spins.", "The band gap is indirect, from the zone-boundary point k = (0, 0, 0.5) to the zone-boundary point k = (1, 0, −0.5). The least direct gap lies at the zone-boundary point k = (0, 0, 0.5). Here k is in the reciprocal axes of the conventional cell."], "on_the_method": {"known_error": "On compounds with a large volume per atom in our tests, it missed measured formation enthalpies by 0.06 eV per atom and volumes by 1.7% on average. Its competing phases and elements may have used any of our builds. Put on one zero, their energies agreed within 0.13 meV per atom in nine of ten, but about one magnetic run in fifty ended in another state."}}, "run_times": {"relaxation_and_ground_state": ["The learned potential PET-MAD, first guess at the structure, which DFT may not use (10 atoms): 10 s on 4 vCPUs (AMD EPYC).", "r²SCAN+rVV10 single point (10 atoms, 36 k-points, spin-polarised): 18 s on 4 vCPUs (Intel Xeon).", "r²SCAN+rVV10 single point (10 atoms, 135 k-points): 5 s on 16 vCPUs (Intel Xeon).", "r²SCAN+rVV10 relaxation (10 atoms, 36 k-points, 5 steps): 10 s on 16 vCPUs (Intel Xeon).", "r²SCAN+rVV10 single point with band energies, 2 runs (10 atoms, 36 k-points): 10 s (bands at 48 k-points) and 12 s (bands at 88 k-points) on 16 vCPUs (Intel Xeon).", "r²SCAN+rVV10 single point with band energies (10 atoms, 36 k-points, bands at 11 k-points): 12 s on 4 vCPUs (Intel Xeon).", "Together these used 13 vCPU-minutes."]}}